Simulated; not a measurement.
{"subject": "Diffusion of one Mo adatom on one layer of pseudomorphic Mo on W(110)", "series": ["Adatoms on one layer of pseudomorphic Mo on W(110), in which the adatom changes", "Mo adatoms on W(110), with a pseudomorphic cap beneath them, in which the cap changes"], "substrate": "The cell has Mo₁₆W₄₈ and one adatom, in 10.95 × 10.95 Å at 109°, and is 22.2 Å high. It was cut from the bcc crystal (a = 3.162 Å in r²SCAN+rVV10), with close-packed rows along x, and its lowest 32 atoms are held. The added element's arrangement is a chosen model, begun on the sites that continue the metal's own stacking, and wasn't compared with others, such as mixed, clustered or misfitted ones. The clean slab was relaxed in each semilocal method, also from one random shake, which found nothing lower by over 0.02 eV. No other reconstruction was tried, whatever the real face does.", "method": {"r²SCAN+rVV10": "Plane-wave PAW in the DFT code, with a cutoff of 450 eV (the middle of a smooth one), 3 × 3 k-points centred on Γ, Gaussian smearing of 0.15 eV extrapolated to zero, and a dipole correction. Sites and saddles were run without spin, unless a test of each found a lower magnetic state. Each site and saddle is converged to 0.03 eV/Å on DFT's own forces, and each saddle's DFT curvature along its path is negative or nearly zero, unless a doubt says otherwise. Forces had an SCF tolerance of 1e-6 eV an atom, which is looser than the default. Each energy had the default, and the program's search for lower electronic states.", "PBEsol": "Converged in the same way at its own lattice constant (-0.2%), with a cutoff of 420 eV. Its points began at r²SCAN+rVV10's, and it had no search of its own for other sites or paths.", "RPBE": "Converged in the same way at its own lattice constant (+1.1%), with a cutoff of 420 eV. Its points began at r²SCAN+rVV10's, and it had no search of its own for other sites or paths.", "search": "The learned potential PET-MAD-S v1.6.0 and then PET-OMat-S v1.0.0, corrected to this case's 11 r²SCAN+rVV10 points, proposed the structures. From 6 unlike places it found 1 site and traced 2 paths between sites, and 2 exchanges with one surface atom, of which DFT followed the lowest if it came within about 0.6 eV of the hops. Every energy here is DFT's, but which sites a saddle joins, and the stability of each point in other directions, rest on that corrected potential. An exchange that DFT didn't follow can still end far below the adatom's lowest site.", "left_out": "The energies have no zero-point or thermal part, and no spin–orbit coupling. The cell is neutral, and the surface has no defects but those named."}, "known_errors": ["No measurement on a strained, capped, alloyed or partly covered metal was compared. Against 87 measured barriers on flat faces, mostly of metals, r²SCAN+rVV10's median error is 26% (0.08 eV), more often too high than too low, which misses our mark of 20%. Between cases that share an adatom or a substrate and differ by over 0.1 eV, it has the right order in 169 of 186 pairs, with a mean error of 47% of the mean difference. The measurements have errors too, and those of different laboratories sometimes differ severalfold. On the 67 that all three have, the median errors are 25% in r²SCAN+rVV10, 26% in PBEsol and 19% in RPBE.", "Against 26 measured adsorption energies of metal atoms, nearly all on metals, r²SCAN+rVV10's median error is 26% (0.53 eV; always guessing the measured median gives 15%), and it binds too strongly in 21. That misses our mark of 10%.", "A harder search from other starts, begun on another potential, was made for 24 random cases of this sort. It changed none of 31 barriers by over 0.03 eV, and 2 more had a value in only one of the searches. Rearranged structures are only met by chance, and it met one over 0.1 eV below the usual search's lowest in 1 of those cases. In one its lowest site was 1.6 eV (20%) higher.", "In 15 random cases on flat metals, two more layers with a finer k-mesh and more vacuum changed barriers by a mean of 0.01 eV (2% of their mean size) and at most 0.03 eV, and adsorption energies by a mean of 0.04 eV (1% or less of their mean size) and at most 0.14 eV. In 1 case the larger cell gave no barrier. In one more the two cells' lowest sites were unlike structures, 2.8 eV apart.", "In 11 random cases on flat metals, a wider cell changed barriers by a mean of 0.01 eV (3% of their mean size) and at most 0.07 eV, and adsorption energies by a mean of 0.04 eV (1% of their mean size) and at most 0.11 eV. In one more the two cells' lowest sites were unlike structures, 1.1 eV apart."], "meanings": "An adsorption energy is from the clean slab and the free atom, and is negative where the atom binds. A barrier for hopping is the highest saddle on the lowest route that was found from the adatom's lowest site to a copy of it, less that site's energy. A structure counts as rearranged, and not as a site, if an atom of the slab has left its place, or if the adatom lies over 2 Å below where it would touch the slab from above (by covalent radii).", "energies_eV": {"barrier for hopping, in the easiest direction": {"r²SCAN+rVV10": 0.627, "PBEsol": 0.633, "RPBE": 0.601}, "adsorption energy": {"r²SCAN+rVV10": -4.821, "PBEsol": -5.898, "RPBE": -4.677}}, "agreement_between_methods": ["The barrier for hopping spans 0.032 eV among these 3 methods, or 5% of their mean size.", "The adsorption energy spans 1.221 eV among these 3 methods, or 24% of their mean size.", "They agree on the sign of each energy that more than one of them gives."], "rates_per_second": {"about": "At 25, 100, 250 and 400 °C, for crossing one copy of that saddle from the site that its barrier counts from, by transition-state theory with no tunnelling or recrossing. Every method takes r²SCAN+rVV10's prefactors, which treat the adatom alone, on a held slab, as a quantum harmonic oscillator. The prefactors haven't been checked against measurements, and an error of 0.1 eV in a barrier changes a rate 49-fold at 25 °C and 5.6-fold at 400 °C.", "hopping, in the easiest direction": {"prefactor": "2.0e12, 2.0e12, 2.0e12, 2.0e12 (from vibrations of 1.7, 4.1 and 7.2 THz at the site, and 3.7 and 7.1 THz across the saddle)", "r²SCAN+rVV10": "5.0e1, 6.7e3, 1.8e6, 4.0e7", "PBEsol": "4.0e1, 5.6e3, 1.6e6, 3.6e7", "RPBE": "1.4e2, 1.5e4, 3.2e6, 6.2e7", "fastest_over_slowest": "3.5, 2.7, 2, 1.7"}}, "routes_in_r²SCAN+rVV10": {"barrier for hopping, in the easiest direction": "Routes of this height span the whole plane. On the corrected potential one of them has 1 move, of 2.7 Å, and advances by (-2.7, 0.0) Å."}, "sites_and_saddles_in_r²SCAN+rVV10": {"lowest site": {"place": "a long bridge (the lattice's own site)", "nearest_neighbours_A": "2 Mo at 2.39, 1 Mo at 2.79, 1 Mo at 2.80", "height_over_the_clean_slab's_outermost_atom_A": 1.81, "most_displaced_atom_of_the_slab": "Mo, by 0.10 Å", "adatom's_Bader_charge_e": -0.13, "adatom's_Hirshfeld_moment_muB": 0.0, "change_in_the_work_function_eV": -0.4, "atoms_around_the_adatom_A": "Mo 0.00 0.00 0.00; Mo 0.91 1.29 -1.79; Mo -0.91 -1.29 -1.80; Mo 1.80 -1.28 -1.71; Mo -1.81 1.28 -1.71; W 0.00 0.00 -3.97"}, "saddle of the hop": {"energy_over_the_lowest_site_eV": 0.627, "place": "a short bridge", "nearest_neighbours_A": "2 Mo at 2.33", "height_over_the_clean_slab's_outermost_atom_A": 1.83, "most_displaced_atom_of_the_slab": "Mo, by 0.09 Å", "adatom's_Bader_charge_e": -0.08, "adatom's_Hirshfeld_moment_muB": 0.0, "change_in_the_work_function_eV": -0.34, "adatom's_rough_share_of_the_motion_along_the_path": 0.95, "atoms_around_the_adatom_A": "Mo 0.00 0.00 0.00; Mo 1.46 0.01 -1.82; Mo -1.45 -0.01 -1.82; Mo -0.43 -2.52 -1.77; Mo 0.43 2.52 -1.77; Mo -2.30 2.58 -1.79; Mo 2.31 -2.58 -1.79"}}, "clean_surface": {"work_function_eV": {"r²SCAN+rVV10": 4.69, "PBEsol": 4.65, "RPBE": 4.37}, "top_layer's_d_band_centre_from_the_Fermi_level_eV": {"r²SCAN+rVV10": {"Mo": -0.21}}}, "free_atom": {"moment_muB": {"r²SCAN+rVV10": 6.0, "PBEsol": 6.0, "RPBE": 6.0}}, "run_times": ["r²SCAN+rVV10 relaxation of a bulk metal in the DFT code (1 atoms): 9 s on 8 vCPUs (AMD EPYC).", "r²SCAN+rVV10 relaxation of a clean slab (64 atoms): 373 s on 16 vCPUs (AMD EPYC).", "search for sites and paths on the learned potential PET-MAD-S v1.6.0 (65 atoms): 226 s on 8 vCPUs (AMD EPYC).", "r²SCAN+rVV10 single points that steer the search in the DFT code, 3 runs (65 atoms): 70 to 276 s each on 16 vCPUs (AMD EPYC, Intel Xeon).", "search for sites and paths on the learned potential PET-OMat-S v1.0.0, corrected to the DFT points so far, 3 runs (65 atoms): 112 to 164 s each on 8 vCPUs (AMD EPYC).", "r²SCAN+rVV10 points that settle a minimum, and its search for lower states, in the DFT code (65 atoms): 1,070 s on 16 vCPUs (Intel Xeon).", "r²SCAN+rVV10 points that settle a saddle, and its search for lower states, in the DFT code (65 atoms): 849 s on 16 vCPUs (AMD EPYC).", "r²SCAN+rVV10 single point of a clean slab, with the search for lower states, in the DFT code (64 atoms): 505 s on 16 vCPUs (Intel Xeon).", "r²SCAN+rVV10 states of a free atom in the DFT code (1 atoms): 25 s on 8 vCPUs (AMD EPYC).", "r²SCAN+rVV10 single points for the adatom's vibrations in the DFT code, 2 runs (65 atoms): 185 to 370 s each on 16 vCPUs (AMD EPYC).", "PBEsol relaxation of a bulk metal in the DFT code (1 atoms): 8 s on 8 vCPUs (AMD EPYC).", "PBEsol relaxation of a clean slab, 2 runs (64 atoms): 18 to 190 s each on 16 vCPUs (AMD EPYC).", "PBEsol single point of a clean slab, with the search for lower states, in the DFT code (64 atoms): 318 s on 16 vCPUs (AMD EPYC).", "PBEsol states of a free atom in the DFT code (1 atoms): 10 s on 8 vCPUs (AMD EPYC).", "PBEsol points that settle a minimum, and its search for lower states, in the DFT code (65 atoms): 194 s on 16 vCPUs (AMD EPYC).", "PBEsol points that settle a saddle, and its search for lower states, in the DFT code (65 atoms): 245 s on 16 vCPUs (AMD EPYC).", "RPBE relaxation of a bulk metal in the DFT code (1 atoms): 7 s on 8 vCPUs (AMD EPYC).", "RPBE relaxation of a clean slab, 2 runs (64 atoms): 24 to 207 s each on 16 vCPUs (AMD EPYC).", "RPBE single point of a clean slab, with the search for lower states, in the DFT code (64 atoms): 479 s on 16 vCPUs (Intel Xeon).", "RPBE states of a free atom in the DFT code (1 atoms): 9 s on 8 vCPUs (AMD EPYC).", "RPBE points that settle a minimum, and its search for lower states, in the DFT code (65 atoms): 542 s on 16 vCPUs (AMD EPYC).", "RPBE points that settle a saddle, and its search for lower states, in the DFT code (65 atoms): 320 s on 16 vCPUs (Intel Xeon)."]}